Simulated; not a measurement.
{"formula": "TiTa3", "space_group": "P4/mmm", "property": "magnetic moments under pressure", "method": {"name": "r²SCAN, from cells of slightly less and more volume with the shape and atoms relaxed, at 0 K", "program": "dft", "known_error": "In our tests of r²SCAN on three strongly magnetic metals, the net moment's fall with pressure was within 12% of the measured one in two of them, but three times too small in YFe₂, and in 29 crystals whose d ln m/d ln V was 1 or more, another meta-GGA found no magnetic order in half, and typically differed by a factor of two in the rest."}, "notes": ["The values leave out spin–orbit coupling.", "The remaining notes are on the crystal's structure and ground state.", "r²SCAN can give a metal moments that are too large, or that the real one lacks, and can choose the wrong order."], "structure": {"cell": {"a": 4.665, "c": 3.279}, "sites": [["Ti", "1a", 0, 0, 0], ["Ta", "1c", 0.5, 0.5, 0], ["Ta", "2e", 0, 0.5, 0.5]], "relaxed_in": "r²SCAN", "starting_structure": "a calculated one from the Alexandria database"}, "values": {"log_moment_slope_with_log_volume": 8.61, "hydrostatic_bulk_modulus_GPa": 160}, "ground_state": {"method": "r²SCAN", "program": "dft", "energy_above_hull_meV_per_atom": 63, "magnetic_order": "antiferromagnetic"}, "notes_on_the_results": {"notes": ["With 2% less and more volume (steps of 0.02 in ln V), and the shape and atoms relaxed, in the same magnetic order, the pressure changes by +3.25 and −3.15 GPa, which is a bulk modulus of 160 GPa. Each 1% of volume changes a by 0.35% and c by 0.30%.", "The integral of the spin density's size, which is 0.39 μB per atom, changes by −20.12% when squeezed and by +14.30% when stretched, so d ln m/d ln V is 8.61."]}, "run_times": {"this_property": ["r²SCAN relaxation in a fixed cell, 7 runs (8 atoms, 640 k-points, spin-polarised, 1 step): 14 to 27 s each on 16 vCPUs (Intel Xeon), summing to 2.3 min."]}}